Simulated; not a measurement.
{"series": "the step X• + HF → X–F + H (X is the site's own atom), at the dangling bonds in a stack of HfO₂/SiO₂ on Si₀.₇₅Ge₀.₂₅(001)", "what_changes": "the site", "about": "These values are gathered from the members' own records, and the series may have further members that aren't given here. A pair of members is compared in the methods that have both. The methods disagree on it if two put it in opposite orders, each by more than any stated margin, and it's otherwise too close to tell if one is within that margin. Signs are counted likewise. A percentage is null where the mean size is within the margin. Agreement between methods doesn't show that they're right.", "quantities": [{"quantity": "the barrier from the start, in eV", "methods_and_checks": ["Plane-wave PAW DFT, with waves that fade out about a cutoff of 510 eV and end at 561, the one k-point (¼, ¼, ¼) and 0.01 eV of Gaussian smearing. A learned potential proposed each route, and r²SCAN and HSE06 each relaxed its ends and its elastic band, unless a member's note says otherwise. The other hybrids are single points on HSE06's path, and the other functionals on r²SCAN's. Each member has its own lowest route, so the partner atoms can differ, as well as what the series changes. A route has a start and an end. Each is this route's own local minimum, with the reactants or the products side by side, and their lowest form can lie well under it. A site alone was relaxed once from the clean stack's structure, with no search for lower forms. Against 10 measured activation energies of H₂'s reaction with dangling bonds and of the H's loss, with zero-point terms, HSE06 was 0.35 eV off on average (16% of their size). That missed our marks, but beat predicting no change between like cases. The others' mean misses were: HISS 0.36 eV (17%), r²SCAN 0.39 eV (18%). At the Si and Ge of a channel, its barriers counted from H₂ in the gas were on average 0.33 eV too low (21%), and its energies to free an H atom 0.48 eV too high (18%). Some of the measured barriers count from H₂ dissolved in the oxide, which could move that first error by 0.1 eV (6%) either way. Those are all in Si, SiGe, SiC or SiO₂, and no other material's, passivant's or step's energy was checked."], "members": [{"member": "a dangling bond on Si, backed by one Ge, one O and one Si, at H102, 0.6 Å into the Si₀.₇₅Ge₀.₂₅ from interface 1, the upper (001) face of Si₀.₇₅Ge₀.₂₅ under SiO₂", "note": "In HSE06 and r²SCAN the H that is given off ends bonded to Si84, and not as a free atom. In HSE06 the program warned that an end may lie above its minimum, which would make the barrier from it too low. In r²SCAN another route's start, with the reactants placed otherwise, lies 0.78 eV under this one's, so the barrier from there is that much higher.", "HSE06": 1.0, "HISS": 1.18, "LC-ωPBE": 1.36, "r²SCAN": 0.95, "r²SCAN+rVV10": 0.94, "RPBE": 0.83}, {"member": "a dangling bond on Si, backed by two Ge and one O, at H114, 0.4 Å into the Si₀.₇₅Ge₀.₂₅ from interface 4, the lower (001) face of Si₀.₇₅Ge₀.₂₅ under SiO₂", "note": "In HSE06 the molecule starts bonded to Hf266, 0.61 eV under the separated parts, so the barrier from the start includes freeing it from there. In HSE06 and r²SCAN the H that is given off ends bonded to Si1, and not as a free atom. In HSE06 and r²SCAN the program warned that an end may lie above its minimum, which would make the barrier from it too low. In HSE06 the path passes a well of at least 0.30 eV, so it is more than one step, and only one of its tops was climbed. In HSE06 the path dips at least 0.30 eV under its start on that side of the top, so the barrier from that dip is higher. In r²SCAN the path passes a well of at least 0.21 eV, so it is more than one step, and only one of its tops was climbed. In r²SCAN the path dips at least 0.21 eV under its start on that side of the top, so the barrier from that dip is higher.", "HSE06": 1.5, "HISS": 1.63, "LC-ωPBE": 1.51, "r²SCAN": 1.48, "r²SCAN+rVV10": 1.52, "RPBE": 1.18}, {"member": "a dangling bond on Si, backed by two Ge and one Si, at H116, 0.6 Å into the Si₀.₇₅Ge₀.₂₅ from interface 4, the lower (001) face of Si₀.₇₅Ge₀.₂₅ under SiO₂", "note": "In HSE06 and r²SCAN the H that is given off ends bonded to Si11, and not as a free atom."}]}, {"quantity": "the reverse barrier, in eV", "methods_and_checks": ["Plane-wave PAW DFT, with waves that fade out about a cutoff of 510 eV and end at 561, the one k-point (¼, ¼, ¼) and 0.01 eV of Gaussian smearing. A learned potential proposed each route, and r²SCAN and HSE06 each relaxed its ends and its elastic band, unless a member's note says otherwise. The other hybrids are single points on HSE06's path, and the other functionals on r²SCAN's. Each member has its own lowest route, so the partner atoms can differ, as well as what the series changes. A route has a start and an end. Each is this route's own local minimum, with the reactants or the products side by side, and their lowest form can lie well under it. A site alone was relaxed once from the clean stack's structure, with no search for lower forms. Against 10 measured activation energies of H₂'s reaction with dangling bonds and of the H's loss, with zero-point terms, HSE06 was 0.35 eV off on average (16% of their size). That missed our marks, but beat predicting no change between like cases. The others' mean misses were: HISS 0.36 eV (17%), r²SCAN 0.39 eV (18%). At the Si and Ge of a channel, its barriers counted from H₂ in the gas were on average 0.33 eV too low (21%), and its energies to free an H atom 0.48 eV too high (18%). Some of the measured barriers count from H₂ dissolved in the oxide, which could move that first error by 0.1 eV (6%) either way. Those are all in Si, SiGe, SiC or SiO₂, and no other material's, passivant's or step's energy was checked."], "members": [{"member": "a dangling bond on Si, backed by one Ge, one O and one Si, at H102, 0.6 Å into the Si₀.₇₅Ge₀.₂₅ from interface 1, the upper (001) face of Si₀.₇₅Ge₀.₂₅ under SiO₂", "note": "In HSE06 and r²SCAN the H that is given off ends bonded to Si84, and not as a free atom. In HSE06 the program warned that an end may lie above its minimum, which would make the barrier from it too low. In r²SCAN another route's start, with the reactants placed otherwise, lies 0.78 eV under this one's, so the barrier from there is that much higher.", "HSE06": 1.8, "HISS": 2.01, "LC-ωPBE": 2.17, "r²SCAN+rVV10": 1.83, "RPBE": 1.54}, {"member": "a dangling bond on Si, backed by two Ge and one O, at H114, 0.4 Å into the Si₀.₇₅Ge₀.₂₅ from interface 4, the lower (001) face of Si₀.₇₅Ge₀.₂₅ under SiO₂", "note": "In HSE06 the molecule starts bonded to Hf266, 0.61 eV under the separated parts, so the barrier from the start includes freeing it from there. In HSE06 and r²SCAN the H that is given off ends bonded to Si1, and not as a free atom. In HSE06 and r²SCAN the program warned that an end may lie above its minimum, which would make the barrier from it too low. In HSE06 the path passes a well of at least 0.30 eV, so it is more than one step, and only one of its tops was climbed. In HSE06 the path dips at least 0.30 eV under its start on that side of the top, so the barrier from that dip is higher. In r²SCAN the path passes a well of at least 0.21 eV, so it is more than one step, and only one of its tops was climbed. In r²SCAN the path dips at least 0.21 eV under its start on that side of the top, so the barrier from that dip is higher.", "HSE06": 2.65, "HISS": 2.87, "LC-ωPBE": 2.8, "r²SCAN": 2.67, "r²SCAN+rVV10": 2.66, "RPBE": 2.21}, {"member": "a dangling bond on Si, backed by two Ge and one Si, at H116, 0.6 Å into the Si₀.₇₅Ge₀.₂₅ from interface 4, the lower (001) face of Si₀.₇₅Ge₀.₂₅ under SiO₂", "note": "In HSE06 and r²SCAN the H that is given off ends bonded to Si11, and not as a free atom.", "HISS": 1.82, "LC-ωPBE": 1.82, "r²SCAN+rVV10": 1.66, "RPBE": 1.54}]}, {"quantity": "the reaction energy, in eV", "methods_and_checks": ["Plane-wave PAW DFT, with waves that fade out about a cutoff of 510 eV and end at 561, the one k-point (¼, ¼, ¼) and 0.01 eV of Gaussian smearing. A learned potential proposed each route, and r²SCAN and HSE06 each relaxed its ends and its elastic band, unless a member's note says otherwise. The other hybrids are single points on HSE06's path, and the other functionals on r²SCAN's. Each member has its own lowest route, so the partner atoms can differ, as well as what the series changes. A route has a start and an end. Each is this route's own local minimum, with the reactants or the products side by side, and their lowest form can lie well under it. A site alone was relaxed once from the clean stack's structure, with no search for lower forms. Against 10 measured activation energies of H₂'s reaction with dangling bonds and of the H's loss, with zero-point terms, HSE06 was 0.35 eV off on average (16% of their size). That missed our marks, but beat predicting no change between like cases. The others' mean misses were: HISS 0.36 eV (17%), r²SCAN 0.39 eV (18%). At the Si and Ge of a channel, its barriers counted from H₂ in the gas were on average 0.33 eV too low (21%), and its energies to free an H atom 0.48 eV too high (18%). Some of the measured barriers count from H₂ dissolved in the oxide, which could move that first error by 0.1 eV (6%) either way. Those are all in Si, SiGe, SiC or SiO₂, and no other material's, passivant's or step's energy was checked."], "members": [{"member": "a dangling bond on Si, backed by one Ge, one O and one Si, at H102, 0.6 Å into the Si₀.₇₅Ge₀.₂₅ from interface 1, the upper (001) face of Si₀.₇₅Ge₀.₂₅ under SiO₂", "note": "In HSE06 and r²SCAN the H that is given off ends bonded to Si84, and not as a free atom. In HSE06 the program warned that an end may lie above its minimum, which would make the barrier from it too low. In r²SCAN another route's start, with the reactants placed otherwise, lies 0.78 eV under this one's, so the barrier from there is that much higher.", "HSE06": -0.8, "HISS": -0.84, "LC-ωPBE": -0.81, "r²SCAN": -0.91, "r²SCAN+rVV10": -0.89, "RPBE": -0.71}, {"member": "a dangling bond on Si, backed by two Ge and one O, at H114, 0.4 Å into the Si₀.₇₅Ge₀.₂₅ from interface 4, the lower (001) face of Si₀.₇₅Ge₀.₂₅ under SiO₂", "note": "In HSE06 the molecule starts bonded to Hf266, 0.61 eV under the separated parts, so the barrier from the start includes freeing it from there. In HSE06 and r²SCAN the H that is given off ends bonded to Si1, and not as a free atom. In HSE06 and r²SCAN the program warned that an end may lie above its minimum, which would make the barrier from it too low. In HSE06 the path passes a well of at least 0.30 eV, so it is more than one step, and only one of its tops was climbed. In HSE06 the path dips at least 0.30 eV under its start on that side of the top, so the barrier from that dip is higher. In r²SCAN the path passes a well of at least 0.21 eV, so it is more than one step, and only one of its tops was climbed. In r²SCAN the path dips at least 0.21 eV under its start on that side of the top, so the barrier from that dip is higher.", "HSE06": -1.15, "HISS": -1.25, "LC-ωPBE": -1.29, "r²SCAN": -1.18, "r²SCAN+rVV10": -1.14, "RPBE": -1.03}, {"member": "a dangling bond on Si, backed by two Ge and one Si, at H116, 0.6 Å into the Si₀.₇₅Ge₀.₂₅ from interface 4, the lower (001) face of Si₀.₇₅Ge₀.₂₅ under SiO₂", "note": "In HSE06 and r²SCAN the H that is given off ends bonded to Si11, and not as a free atom.", "HSE06": 0.02, "HISS": 0.04, "LC-ωPBE": 0.1, "r²SCAN": -0.11, "r²SCAN+rVV10": -0.1, "RPBE": -0.05}], "agreement": {"margin": 0.05, "all methods": {"on_each_member's_sign": {"agree": 2, "disagree": 1}, "on_each_pair's_order": {"agree": 3, "disagree": 0}}, "HISS against HSE06": {"on_each_member's_sign": {"agree": 2, "disagree": 0, "too_close_to_tell": 1}, "on_each_pair's_order": {"agree": 3, "disagree": 0}, "mean_difference": -0.04, "mean_absolute_difference_as_percent_of_the_mean_size": 8.1, "mean_absolute_difference_in_changes_between_members_as_percent_of_their_mean_size": 10.3}, "LC-ωPBE against HSE06": {"on_each_member's_sign": {"agree": 2, "disagree": 0, "too_close_to_tell": 1}, "on_each_pair's_order": {"agree": 3, "disagree": 0}, "mean_difference": -0.0233, "mean_absolute_difference_as_percent_of_the_mean_size": 11.7, "mean_absolute_difference_in_changes_between_members_as_percent_of_their_mean_size": 18.8}, "r²SCAN against HSE06": {"on_each_member's_sign": {"agree": 2, "disagree": 0, "too_close_to_tell": 1}, "on_each_pair's_order": {"agree": 3, "disagree": 0}, "mean_difference": -0.09, "mean_absolute_difference_as_percent_of_the_mean_size": 13.7, "mean_absolute_difference_in_changes_between_members_as_percent_of_their_mean_size": 8.5}, "r²SCAN+rVV10 against HSE06": {"on_each_member's_sign": {"agree": 2, "disagree": 0, "too_close_to_tell": 1}, "on_each_pair's_order": {"agree": 3, "disagree": 0}, "mean_difference": -0.0667, "mean_absolute_difference_as_percent_of_the_mean_size": 11.2, "mean_absolute_difference_in_changes_between_members_as_percent_of_their_mean_size": 11.1}, "RPBE against HSE06": {"on_each_member's_sign": {"agree": 2, "disagree": 0, "too_close_to_tell": 1}, "on_each_pair's_order": {"agree": 3, "disagree": 0}, "mean_difference": 0.0467, "mean_absolute_difference_as_percent_of_the_mean_size": 14.2, "mean_absolute_difference_in_changes_between_members_as_percent_of_their_mean_size": 16.2}}}, {"quantity": "the top's height over the separated reactants, with the site neutral, any molecule in the gas and any carrier at the band edge of Si₀.₇₅Ge₀.₂₅, in eV", "methods_and_checks": ["Plane-wave PAW DFT, with waves that fade out about a cutoff of 510 eV and end at 561, the one k-point (¼, ¼, ¼) and 0.01 eV of Gaussian smearing. A learned potential proposed each route, and r²SCAN and HSE06 each relaxed its ends and its elastic band, unless a member's note says otherwise. The other hybrids are single points on HSE06's path, and the other functionals on r²SCAN's. Each member has its own lowest route, so the partner atoms can differ, as well as what the series changes. A route has a start and an end. Each is this route's own local minimum, with the reactants or the products side by side, and their lowest form can lie well under it. A site alone was relaxed once from the clean stack's structure, with no search for lower forms. Against 10 measured activation energies of H₂'s reaction with dangling bonds and of the H's loss, with zero-point terms, HSE06 was 0.35 eV off on average (16% of their size). That missed our marks, but beat predicting no change between like cases. The others' mean misses were: HISS 0.36 eV (17%), r²SCAN 0.39 eV (18%). At the Si and Ge of a channel, its barriers counted from H₂ in the gas were on average 0.33 eV too low (21%), and its energies to free an H atom 0.48 eV too high (18%). Some of the measured barriers count from H₂ dissolved in the oxide, which could move that first error by 0.1 eV (6%) either way. Those are all in Si, SiGe, SiC or SiO₂, and no other material's, passivant's or step's energy was checked."], "members": [{"member": "a dangling bond on Si, backed by one Ge, one O and one Si, at H102, 0.6 Å into the Si₀.₇₅Ge₀.₂₅ from interface 1, the upper (001) face of Si₀.₇₅Ge₀.₂₅ under SiO₂", "note": "In HSE06 and r²SCAN the H that is given off ends bonded to Si84, and not as a free atom. In HSE06 the program warned that an end may lie above its minimum, which would make the barrier from it too low. In r²SCAN another route's start, with the reactants placed otherwise, lies 0.78 eV under this one's, so the barrier from there is that much higher.", "HSE06": 0.98, "HISS": 1.12, "LC-ωPBE": 1.33, "r²SCAN": 0.74, "r²SCAN+rVV10": 0.57, "RPBE": 1.12}, {"member": "a dangling bond on Si, backed by two Ge and one O, at H114, 0.4 Å into the Si₀.₇₅Ge₀.₂₅ from interface 4, the lower (001) face of Si₀.₇₅Ge₀.₂₅ under SiO₂", "note": "In HSE06 the molecule starts bonded to Hf266, 0.61 eV under the separated parts, so the barrier from the start includes freeing it from there. In HSE06 and r²SCAN the H that is given off ends bonded to Si1, and not as a free atom. In HSE06 and r²SCAN the program warned that an end may lie above its minimum, which would make the barrier from it too low. In HSE06 the path passes a well of at least 0.30 eV, so it is more than one step, and only one of its tops was climbed. In HSE06 the path dips at least 0.30 eV under its start on that side of the top, so the barrier from that dip is higher. In r²SCAN the path passes a well of at least 0.21 eV, so it is more than one step, and only one of its tops was climbed. In r²SCAN the path dips at least 0.21 eV under its start on that side of the top, so the barrier from that dip is higher.", "HSE06": 0.89, "HISS": 0.96, "LC-ωPBE": 0.89, "r²SCAN": 0.65, "r²SCAN+rVV10": 0.52, "RPBE": 0.88}, {"member": "a dangling bond on Si, backed by two Ge and one Si, at H116, 0.6 Å into the Si₀.₇₅Ge₀.₂₅ from interface 4, the lower (001) face of Si₀.₇₅Ge₀.₂₅ under SiO₂", "note": "In HSE06 and r²SCAN the H that is given off ends bonded to Si11, and not as a free atom."}]}, {"quantity": "the reaction energy between the separated reactants and products, in eV", "methods_and_checks": ["Plane-wave PAW DFT, with waves that fade out about a cutoff of 510 eV and end at 561, the one k-point (¼, ¼, ¼) and 0.01 eV of Gaussian smearing. A learned potential proposed each route, and r²SCAN and HSE06 each relaxed its ends and its elastic band, unless a member's note says otherwise. The other hybrids are single points on HSE06's path, and the other functionals on r²SCAN's. Each member has its own lowest route, so the partner atoms can differ, as well as what the series changes. A route has a start and an end. Each is this route's own local minimum, with the reactants or the products side by side, and their lowest form can lie well under it. A site alone was relaxed once from the clean stack's structure, with no search for lower forms. Against 10 measured activation energies of H₂'s reaction with dangling bonds and of the H's loss, with zero-point terms, HSE06 was 0.35 eV off on average (16% of their size). That missed our marks, but beat predicting no change between like cases. The others' mean misses were: HISS 0.36 eV (17%), r²SCAN 0.39 eV (18%). At the Si and Ge of a channel, its barriers counted from H₂ in the gas were on average 0.33 eV too low (21%), and its energies to free an H atom 0.48 eV too high (18%). Some of the measured barriers count from H₂ dissolved in the oxide, which could move that first error by 0.1 eV (6%) either way. Those are all in Si, SiGe, SiC or SiO₂, and no other material's, passivant's or step's energy was checked."], "members": [{"member": "a dangling bond on Si, backed by one Ge, one O and one Si, at H102, 0.6 Å into the Si₀.₇₅Ge₀.₂₅ from interface 1, the upper (001) face of Si₀.₇₅Ge₀.₂₅ under SiO₂", "note": "In HSE06 and r²SCAN the H that is given off ends bonded to Si84, and not as a free atom. In HSE06 the program warned that an end may lie above its minimum, which would make the barrier from it too low. In r²SCAN another route's start, with the reactants placed otherwise, lies 0.78 eV under this one's, so the barrier from there is that much higher.", "HSE06": -0.01, "HISS": -0.14, "LC-ωPBE": -0.2, "r²SCAN": -0.13, "r²SCAN+rVV10": -0.21, "RPBE": 0.32}, {"member": "a dangling bond on Si, backed by two Ge and one O, at H114, 0.4 Å into the Si₀.₇₅Ge₀.₂₅ from interface 4, the lower (001) face of Si₀.₇₅Ge₀.₂₅ under SiO₂", "note": "In HSE06 the molecule starts bonded to Hf266, 0.61 eV under the separated parts, so the barrier from the start includes freeing it from there. In HSE06 and r²SCAN the H that is given off ends bonded to Si1, and not as a free atom. In HSE06 and r²SCAN the program warned that an end may lie above its minimum, which would make the barrier from it too low. In HSE06 the path passes a well of at least 0.30 eV, so it is more than one step, and only one of its tops was climbed. In HSE06 the path dips at least 0.30 eV under its start on that side of the top, so the barrier from that dip is higher. In r²SCAN the path passes a well of at least 0.21 eV, so it is more than one step, and only one of its tops was climbed. In r²SCAN the path dips at least 0.21 eV under its start on that side of the top, so the barrier from that dip is higher.", "HSE06": -0.28, "HISS": -0.41, "LC-ωPBE": -0.47, "r²SCAN": -0.36, "r²SCAN+rVV10": -0.42, "RPBE": -0.03}, {"member": "a dangling bond on Si, backed by two Ge and one Si, at H116, 0.6 Å into the Si₀.₇₅Ge₀.₂₅ from interface 4, the lower (001) face of Si₀.₇₅Ge₀.₂₅ under SiO₂", "note": "In HSE06 and r²SCAN the H that is given off ends bonded to Si11, and not as a free atom.", "HSE06": 0.6, "HISS": 0.46, "LC-ωPBE": 0.4, "r²SCAN": 0.48, "r²SCAN+rVV10": 0.39, "RPBE": 0.96}], "agreement": {"margin": 0.05, "all methods": {"on_each_member's_sign": {"agree": 1, "disagree": 1, "too_close_to_tell": 1}, "on_each_pair's_order": {"agree": 3, "disagree": 0}}, "HISS against HSE06": {"on_each_member's_sign": {"agree": 2, "disagree": 0, "too_close_to_tell": 1}, "on_each_pair's_order": {"agree": 3, "disagree": 0}, "mean_difference": -0.133, "mean_absolute_difference_as_percent_of_the_mean_size": 44.9, "mean_absolute_difference_in_changes_between_members_as_percent_of_their_mean_size": 1.1}, "LC-ωPBE against HSE06": {"on_each_member's_sign": {"agree": 2, "disagree": 0, "too_close_to_tell": 1}, "on_each_pair's_order": {"agree": 3, "disagree": 0}, "mean_difference": -0.193, "mean_absolute_difference_as_percent_of_the_mean_size": 65.2, "mean_absolute_difference_in_changes_between_members_as_percent_of_their_mean_size": 1.1}, "r²SCAN against HSE06": {"on_each_member's_sign": {"agree": 2, "disagree": 0, "too_close_to_tell": 1}, "on_each_pair's_order": {"agree": 3, "disagree": 0}, "mean_difference": -0.107, "mean_absolute_difference_as_percent_of_the_mean_size": 36.0, "mean_absolute_difference_in_changes_between_members_as_percent_of_their_mean_size": 4.5}, "r²SCAN+rVV10 against HSE06": {"on_each_member's_sign": {"agree": 2, "disagree": 0, "too_close_to_tell": 1}, "on_each_pair's_order": {"agree": 3, "disagree": 0}, "mean_difference": -0.183, "mean_absolute_difference_as_percent_of_the_mean_size": 61.8, "mean_absolute_difference_in_changes_between_members_as_percent_of_their_mean_size": 8.0}, "RPBE against HSE06": {"on_each_member's_sign": {"agree": 1, "disagree": 0, "too_close_to_tell": 2}, "on_each_pair's_order": {"agree": 3, "disagree": 0}, "mean_difference": 0.313, "mean_absolute_difference_as_percent_of_the_mean_size": 105.6, "mean_absolute_difference_in_changes_between_members_as_percent_of_their_mean_size": 12.5}}}]}